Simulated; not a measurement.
{"formula": "SrBe2N2", "space_group": "I4/mcm", "property": "point defect", "of": {"defect": "C on N's site"}, "method": {"name": "HSE06 supercell at one k-point, with the atoms held where r²SCAN left them after a search in PBEsol, and corrected for its size", "program": "VASP 6.6.1, with our DFT code for the band gap and the permittivities, and pydefect 0.10.1 for the correction"}, "notes": ["Charges from +1 to −1 were calculated, in a supercell of 80 atoms whose images lie 10.9 Å apart. There, at one mean-value k-point, away from Γ, VASP relaxed nine defect structures with PBEsol, and then, with r²SCAN, the best at each charge that the defect held. A relaxation stops, often at its first step in the second functional, once it is predicted to gain under 4 meV more in the first or 8 meV in the second, and that gain is counted. One that runs out of steps may have up to 50 meV left. The size correction (after Kumagai and Oba) uses a static permittivity of 10.3 to 15.2 by axis.", "Each charge's spin was chosen at a k-point that splits degenerate levels, and in PBEsol unless another came close there, so a higher one may be the true one. Only the nearest neighbours are listed, so longer bonds may be left out.", "The remaining notes are on the crystal's structure and ground state.", "The gap in r²SCAN is typically 20 to 30% too narrow, by our tests."], "caution": "Some of these results are doubtful; see the notes after them.", "values": {"host_band_gap_eV": 3.06, "stable_charges": [1, 0, -1], "transition_levels": [{"charges": "+1/0", "above_valence_band_eV": 0.62, "below_conduction_band_eV": 2.44}, {"charges": "0/-1", "above_valence_band_eV": 1.81, "below_conduction_band_eV": 1.25}]}, "structure": {"cell": {"a": 5.598, "c": 7.564}, "sites": [["Sr", "4a", 0, 0, 0.25], ["Be", "8h", 0.127, 0.627, 0], ["N", "8h", 0.3321, 0.8321, 0]], "relaxed_in": "r²SCAN", "starting_structure": "a measured one from the Crystallography Open Database"}, "ground_state": {"method": "r²SCAN", "program": "our DFT code", "energy_above_hull_meV_per_atom": 0, "magnetic_order": "none"}, "notes_on_the_results": {"notes": ["VASP then ran HSE06 on three of the defect's structures and on the perfect cell, with the atoms held. Those are the states that were stable in r²SCAN or might become so, and the hybrid hasn't tested any other charge. The valence-band top is the perfect cell's highest level, moved by r²SCAN's step from its k-point to the true top, and the gap of 3.1 eV is HSE06's by our DFT code.", "As the Fermi level rises through the gap, the defect's charge goes from +1 to 0, then −1. (+1/0) lies 0.62 eV above the valence-band top and 2.44 eV below the conduction-band bottom. (0/−1) lies 1.81 eV above the valence-band top and 1.25 eV below the conduction-band bottom.", "Counting from the valence-band top, the study from r²SCAN's energies, in the same gap, has (+1/0) at 0.76 eV; (0/−1) at 1.98 eV.", "At a charge of −1, it has 3 Be at 1.68 to 1.71 Å, where N had 3 Be at 1.62 to 1.67 Å. At a charge of 0, with one unpaired electron and 54% of the atoms' spin on one C, it has 3 Be at 1.69 to 1.78 Å, where N had 3 Be at 1.62 to 1.67 Å. At a charge of +1, with two unpaired electrons and 58% of the atoms' spin on one C, it has 3 Be at 1.73 to 1.82 Å, where N had 3 Be at 1.62 to 1.67 Å.", "HSE06 often makes so wide a gap too narrow, by a few tenths of an eV or, in the widest, by over 2 eV, so levels may lie further from one edge or both than is given, and one just inside the true gap may be missed."], "on_the_method": {"known_error": "Only two deep acceptors' levels were checked, which were 0.06 and 0.13 eV deeper than measured."}}, "run_times": {"this_property": ["Our DFT code, r²SCAN single point (10 atoms, 75 k-points): 5 s on 4 vCPUs (Intel Xeon 6975P-C).", "Our DFT code, HSE06 single point with band energies (10 atoms, 75 k-points, bands at 6 k-points): 44 s on 16 vCPUs (AMD EPYC).", "Our DFT code, r²SCAN single point with band energies (10 atoms, 6×6×6 k-mesh, bands at 4 k-points): 7 s on 4 vCPUs (Intel Xeon 6975P-C).", "Our DFT code, r²SCAN DFPT Γ-point phonons, permittivity and Born charges with their ground state (10 atoms, 5×5×5 k-mesh, further k-points of its own for the field's response): 14 s on 16 vCPUs (AMD EPYC).", "pydefect, finite-size charge corrections, 12 runs: 2 to 3 s each on 4 vCPUs, summing to 27 s.", "Its runs, timed or not, include those on the perfect crystal, and the semilocal search for the defect's structures."]}}